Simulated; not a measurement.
{"formula": "Lu6Mn23", "space_group": "Fm-3m", "property": "orbital make-up of the electronic states", "method": {"name": "r²SCAN, with Löwdin's projections of the states", "program": "our DFT code", "known_error": "In our tests on 61 crystals, our DFT code and VASP agreed within 0.05 eV on a centre and 1 point on a share nine times in ten, but another choice of orbitals often changes a share by 10 to 60% of itself, and typically moves a centre by 0.1 eV, or by 0.3 for an early metal's d and 0.7 for a metal's p."}, "notes": ["Our DFT code projects the states on free atoms' orbitals, made orthogonal by Löwdin's method, and our own script averages over energy, so counts and shares are approximate.", "A shell's centre is the mean energy of the middle 80% of its filled states, over all its element's atoms, and its marks are the means around their 10% and 90% points. Its count includes its share of the bonds, so a formally empty shell has one too.", "Energies are from the Fermi level, and states are counted down to −12 eV, or −17 for Lu 5d. A shell may have gaps between its marks, so its centre is a mean and needn't be a level. Weight in a distant band can pull a mark far out, and the centre too.", "Densities of states are of both spins, and are converged to about 5%, except beside narrow peaks and in dips. Those at the Fermi level are averaged over about 0.1 eV, so beside a steep edge they take in its tail.", "The rest of the states lies in shells that aren't named, such as most elements' outer s, or in no orbital, as between the atoms. Most metals' empty p shells aren't projected on, so their neighbours' counts and shares take in part of that weight.", "The d shell of Lu is wide enough to take in part of the neighbours' states, so its weight in the filled states and at the Fermi level can be too high.", "r²SCAN puts Lu's filled 4f levels too high, so their centre is too shallow.", "These states are calculated without spin–orbit coupling, which would split Lu 4f.", "The remaining notes are on the crystal's structure and ground state.", "r²SCAN can give a metal moments that are too large, or that the real one lacks, and can choose the wrong order.", "r²SCAN's large moments on Mn made several metals' volumes over 5% too large in our tests."], "values": {"filled_shells": {"Lu 5d": {"electrons_per_atom": 2.3, "centre_eV": -2.14, "lower_mark_eV": -4.6, "upper_mark_eV": -0.4}, "Lu 4f": {"electrons_per_atom": 14.0, "centre_eV": -5.08, "lower_mark_eV": -5.1, "upper_mark_eV": -5.0}, "Mn 3d": {"electrons_per_atom": 5.6, "centre_eV": -3.04, "lower_mark_eV": -4.3, "upper_mark_eV": -1.0}}, "states_at_the_fermi_level_per_eV_per_atom": 0.47, "mean_states_per_eV_per_atom_in_ranges_from_the_fermi_level": {"−1.5 to 0 eV": 0.78, "−0.3 to 0 eV": 0.55, "0 to 0.3 eV": 0.62, "0 to 1.5 eV": 1.12}, "shares_at_the_fermi_level_percent": {"Mn 3d": 52, "Lu 5d": 24, "the rest": 24}, "states_at_the_fermi_level_per_eV_per_atom_of_its_element": {"Lu 5d": 0.54, "Lu 4f": 0.001, "Mn 3d": 0.31}}, "structure": {"cell": {"a": 12.538}, "sites": [["Lu", "24e", 0.2975, 0, 0], ["Mn", "4a", 0, 0, 0], ["Mn", "24d", 0, 0.25, 0.25], ["Mn", "32f", 0.1192, 0.1192, 0.1192], ["Mn", "32f", 0.3232, 0.3232, 0.3232]], "relaxed_in": "r²SCAN", "starting_structure": "a calculated one from the Materials Project"}, "ground_state": {"method": "r²SCAN", "program": "our DFT code", "energy_above_hull_meV_per_atom": 0, "magnetic_order": "ferrimagnetic"}, "notes_on_the_results": {"notes": ["Within 1.5 eV of the Fermi level the density of states, per eV and atom and averaged over about 0.1 eV, is highest (1.95) at the upper end of that range. Within 1.5 eV of the Fermi level it is lowest (0.47) at the Fermi level."]}, "run_times": {"this_property": ["Our DFT code, r²SCAN single point with density of states (29 atoms, 5×5×5 k-mesh, 9×9×9 k-mesh for the density of states, spin-polarised): 2.0 min on 16 vCPUs (AMD EPYC)."]}}